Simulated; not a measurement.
{"property": "hyperfine couplings of a paramagnetic defect, as ESR and ENDOR would see them", "host": "α-Al₂O₃", "formula": "Al2O3", "defect": "La on a site of Al next to a vacancy of O", "symbol": "La_Al–v_O", "charge": 1, "spin_S": "1/2", "method": "Every coupling is calculated by DFT, and not measured, in the plane-wave PAW program VASP 6.6.1 (a patched build), with the tensors as in Szász, Hornos, Marsman and Gali (Phys. Rev. B 88, 075202). Each is under its method's name: the screened hybrid HSE06; DD-PBE0, an unscreened hybrid with a share of 1/ε∞ = 0.322 of exact exchange (with ε∞ from r²SCAN in our DFT code); the meta-GGA r²SCAN; or the GGA PBEsol. With less exact exchange a trapped carrier tends to spread further. The cell has 190 sites, on r²SCAN's lattice from our DFT code, with the Γ point alone, a cutoff of 400 eV and the PAW files Al_GW, La_GW and O. The starting structure and the spin came from an earlier search over sites, shapes and spins, in r²SCAN and HSE06 in our DFT code. HSE06 relaxed it at that spin, aiming at forces under 0.05 eV/Å. Each method was then made self-consistent at that one structure and spin, from HSE06's orbitals. The contact term includes VASP's perturbative term for the core's polarisation at O, which VASP finds with a GGA's potential in every method. It leaves out the frozen core's polarisation at Al and La. No quadrupole coupling is given for La, as the field gradient there depends too much on the PAW file or on spin–orbit coupling. The calculation is scalar-relativistic, with no spin–orbit coupling, and so has no g shift and no orbital term. It has no vibrations either. Nuclear spins, moments and abundances are from EasySpin's table, after Stone (IAEA INDC(NDS)-0658 and 0650).", "lab_check": "For nuclei other than transition-metal guests' own, the method passed its check against 73 measured couplings of 45 centres: HSE06's median error in a coupling's size was 7%, with 65 within 30%. DD-PBE0's was 7%, r²SCAN's 10% and PBEsol's 19%. HSE06's median error in 16 measured quadrupole couplings' sizes was 8%, and 58 of 71 centres had the point group of their source's model. Signs weren't checked, and many of the measured values were read from abstracts or from others' tables. Another 8 measured centres have no finished calculation.", "known_error": "In tests in HSE06 on a few centres, the largest coupling of the atom with the most spin changed by up to 7% in a cell twice as large (5 centres, in SiC, AlN, Si₃N₄ and HfO₂), by up to 3% with a higher cutoff and finer grids (9 centres), and by under 1% when relaxed further (10). In the first two of those tests, weaker couplings changed by up to 11% and 6%. All of those were at the Γ point. For five more centres in smaller cells of InGaZnO₄, In₂O₃ and ZnO, three of them at a mean-value point, the higher cutoff and finer grids changed none by over 4%. In narrower gaps the spin reaches further, and the errors are larger: for Se⁺ in Si, in PBEsol, 512 sites on a mesh changed the nearest Si's coupling by about 20%, and a weaker one by over a factor of two. Each PAW file was tested on a few small radicals or free ions, against all-electron X2C in PySCF in the same functional, with the coupling's operator by our own code. Each isotope below has VASP's error in a for the worst test with s-like spin, and for the worst with pure p or d spin, whose a comes from polarisation alone, where there was such a test. Those errors are percentages of the all-electron HSE06 value, and a positive one lies on the side away from zero. With p or d spin, much of r²SCAN's and PBEsol's difference from HSE06 in a is this error in the core's treatment, so b and the atoms' spins compare the functionals more fairly. The field gradients weren't tested in that way. Quadrupole couplings of B, Zn, Ga, Ge and In may be somewhat off. Searching 61 defects again, with three times the random moves, found a lower state at 7 of their 183 stable charges (4%).", "definitions": "Couplings are for H = S·A·I, with the state's whole spin S, and include the sign of the isotope's magnetic moment. The isotropic part a is the contact term. The axial part b is half of the dipolar principal value of largest size, so an axial tensor has a + 2b along its axis and a − b across it. At g = 2, 28.0 MHz splits a line by 1 mT. Vzz is the electric field gradient's principal value of largest size, and η is |Vxx − Vyy|/|Vzz|. In the methods other than HSE06, b and Vzz are from the principal values whose axes lie nearest to HSE06's. An atom's spin is the net spin, in electrons, of all the space that is nearer to it than to any other atom, so a vacancy's is shared among its neighbours. The parts by angular momentum are those within its PAW sphere, which misses much of a diffuse orbital and can take in some of a neighbour's. Places are in Å from the defect's middle. They and the axes are in the Cartesian frame of the primitive cell below. A small v is a vacancy.", "notes": ["The quadrupole coupling of Al may be somewhat too small, through its PAW file."], "structure_in_HSE06": {"in_words": "One La lies 0.60 Å from a 6-fold site of Al, with 10 O at 2.15 to 3.00 Å. A 4-fold site of O is empty, 1.45 Å from the La.", "atoms_as_element_x_y_z_spin": ["La 0.40 0.58 -0.15 0.22", "Al 0.56 -2.13 1.10 0.26", "Al -1.95 -0.66 1.52 0.16", "O 2.53 0.68 0.16 0.01", "O -0.39 2.57 0.17 0.01", "Al -2.03 -0.62 -1.33 0.06", "O 1.32 -0.53 -2.08 0.00", "O -1.04 0.71 -2.09 0.00", "O -2.51 0.64 0.11 0.02", "O -2.59 -1.83 0.13 0.06", "O -1.07 0.85 2.18 0.01", "O 1.24 2.10 -2.06 0.01"]}, "spin_on_all_atoms_by_element": {"HSE06": {"Al": 0.5, "La": 0.22, "O": 0.28}, "DD-PBE0": {"Al": 0.5, "La": 0.22, "O": 0.28}, "r²SCAN": {"Al": 0.49, "La": 0.22, "O": 0.28}, "PBEsol": {"Al": 0.49, "La": 0.22, "O": 0.29}}, "isotopes": {"¹³⁹La": {"I": "7/2", "γ/2π_MHz/T": 6.061, "Q_barn": 0.2, "natural_abundance_percent": 99.91, "tests_on_radicals": {"with pure d spin": "none", "with s-like spin": {"all_electron_a_in_HSE06_MHz": 2920, "VASP's_error_percent": {"HSE06": -8, "r²SCAN": -11, "PBEsol": -17}}, "VASP's_error_in_b_in_HSE06_percent": -2}}, "²⁷Al": {"I": "5/2", "γ/2π_MHz/T": 11.103, "Q_barn": 0.1466, "natural_abundance_percent": 100.0, "tests_on_radicals": {"with s-like spin": {"all_electron_a_in_HSE06_MHz": 640, "VASP's_error_percent": {"HSE06": -1, "r²SCAN": -5, "PBEsol": 0}}, "with pure p spin": {"all_electron_a_in_HSE06_MHz": -118, "VASP's_error_percent": {"HSE06": 4, "r²SCAN": 11, "PBEsol": -4}}, "VASP's_error_in_b_in_HSE06_percent": 0}}, "¹⁷O": {"I": "5/2", "γ/2π_MHz/T": -5.774, "Q_barn": -0.0256, "natural_abundance_percent": 0.038, "tests_on_radicals": {"with s-like spin": {"all_electron_a_in_HSE06_MHz": -275, "VASP's_error_percent": {"HSE06": 3, "r²SCAN": 15, "PBEsol": 6}}, "with pure p spin": {"all_electron_a_in_HSE06_MHz": -58.8, "VASP's_error_percent": {"HSE06": 5, "r²SCAN": 69, "PBEsol": 19}}, "VASP's_error_in_b_in_HSE06_percent": 2}}}, "about_the_shells": "No symmetry was imposed on the runs. The approximate point group has those of the crystal's operations that keep the nearby atoms within 0.07 Å (0.2 Å in a flexible network, if its bonds match), and the main spins and their couplings within 15%, in HSE06 or on a mesh if one was run. Spins and tensors are averaged over it, since the supercell and its k-point often have less symmetry than the defect. Where they split like nuclei by more than that, the group found is too low. A shell is the nuclei of one element that lie about as far from the defect's middle and whose principal values match within about 5% of the largest, by symmetry or by chance. Its values are their mean, and its place, neighbours and axis are those of one of them. Only the defect's own atoms, those with the most spin and the most strongly coupled are given, and none that lies nearly as close to the defect's image in the next cell. The values are for one frozen structure, whose spin can be gathered on fewer atoms than ESR finds. A real centre that hops or tunnels between like distortions shows their average, and one on another of the host's sites may differ.", "approximate_point_group": "C1", "shells": [{"nucleus": "¹³⁹La", "count": 1, "role": "the defect's own", "place_Å": "0.40 0.58 -0.15", "from_the_nearest_atom_with_the_most_spin_Å": 2.99, "neighbours": "10 O at 2.15 to 3.00 Å", "spin_on_each_atom": {"HSE06": 0.221, "DD-PBE0": 0.221, "r²SCAN": 0.224, "PBEsol": 0.217}, "spin_in_its_sphere_in_HSE06": {"s": 0.011, "p": 0.031, "d": 0.083, "f": 0.013}, "isotropic_a_MHz": {"HSE06": 547, "DD-PBE0": 556, "r²SCAN": 579, "PBEsol": 511}, "axial_b_MHz": {"HSE06": 75.8, "DD-PBE0": 76.1, "r²SCAN": 75.9, "PBEsol": 78.0}, "principal_values_in_HSE06_MHz": [699, 473, 470], "axis_of_b_in_HSE06": "0.47 0.87 -0.17"}, {"nucleus": "²⁷Al", "count": 1, "role": "the one with the most spin in HSE06", "place_Å": "0.56 -2.13 1.10", "neighbours": "5 O at 1.81 to 1.96 Å", "spin_on_each_atom": {"HSE06": 0.259, "DD-PBE0": 0.261, "r²SCAN": 0.257, "PBEsol": 0.246}, "spin_in_its_sphere_in_HSE06": {"s": 0.026, "p": 0.041, "d": 0.015}, "isotropic_a_MHz": {"HSE06": 239, "DD-PBE0": 237, "r²SCAN": 246, "PBEsol": 250}, "axial_b_MHz": {"HSE06": 18.3, "DD-PBE0": 18.4, "r²SCAN": 18.4, "PBEsol": 17.6}, "principal_values_in_HSE06_MHz": [276, 221, 221], "axis_of_b_in_HSE06": "-0.48 0.72 -0.50", "quadrupole_coupling_eQVzz/h_MHz": {"HSE06": 2.81, "DD-PBE0": 2.82, "r²SCAN": 2.64, "PBEsol": 2.8}, "η_in_HSE06": 0.8}, {"nucleus": "²⁷Al", "count": 1, "place_Å": "-1.95 -0.66 1.52", "from_the_nearest_atom_with_the_most_spin_Å": 2.94, "neighbours": "5 O at 1.78 to 2.00 Å", "spin_on_each_atom": {"HSE06": 0.158, "DD-PBE0": 0.159, "r²SCAN": 0.156, "PBEsol": 0.152}, "spin_in_its_sphere_in_HSE06": {"s": 0.009, "p": 0.021, "d": 0.012}, "isotropic_a_MHz": {"HSE06": 83.7, "DD-PBE0": 81.9, "r²SCAN": 85.2, "PBEsol": 95.8}, "axial_b_MHz": {"HSE06": 10.6, "DD-PBE0": 10.6, "r²SCAN": 10.5, "PBEsol": 10.5}, "principal_values_in_HSE06_MHz": [105, 73.2, 73.0], "axis_of_b_in_HSE06": "0.79 0.02 -0.61", "quadrupole_coupling_eQVzz/h_MHz": {"HSE06": 4.07, "DD-PBE0": 4.12, "r²SCAN": 3.85, "PBEsol": 3.87}, "η_in_HSE06": 0.9}, {"nucleus": "¹⁷O", "count": 1, "place_Å": "-0.94 -1.99 2.33", "from_the_nearest_atom_with_the_most_spin_Å": 1.95, "neighbours": "4 Al at 1.85 to 1.98 Å", "spin_on_each_atom": {"HSE06": 0.052, "DD-PBE0": 0.052, "r²SCAN": 0.053, "PBEsol": 0.052}, "spin_in_its_sphere_in_HSE06": {"s": 0.006, "p": 0.033}, "isotropic_a_MHz": {"HSE06": -52.1, "DD-PBE0": -52.8, "r²SCAN": -55.6, "PBEsol": -49.8}, "core's_part_of_a_in_HSE06_MHz": 5.09, "axial_b_MHz": {"HSE06": -7.4, "DD-PBE0": -7.46, "r²SCAN": -7.84, "PBEsol": -7.15}, "principal_values_in_HSE06_MHz": [-66.9, -44.8, -44.7], "axis_of_b_in_HSE06": "-0.21 -0.41 0.88", "quadrupole_coupling_eQVzz/h_MHz": {"HSE06": 2.6, "DD-PBE0": 2.61, "r²SCAN": 2.52, "PBEsol": 2.45}, "η_in_HSE06": 0.35}, {"nucleus": "¹⁷O", "count": 1, "place_Å": "-2.59 -1.83 0.13", "from_the_nearest_atom_with_the_most_spin_Å": 3.3, "neighbours": "4 Al at 1.87 to 1.98 Å", "spin_on_each_atom": {"HSE06": 0.057, "DD-PBE0": 0.058, "r²SCAN": 0.058, "PBEsol": 0.058}, "spin_in_its_sphere_in_HSE06": {"s": 0.004, "p": 0.028}, "isotropic_a_MHz": {"HSE06": -39.1, "DD-PBE0": -39.5, "r²SCAN": -42.3, "PBEsol": -38.8}, "core's_part_of_a_in_HSE06_MHz": 4.4, "axial_b_MHz": {"HSE06": -6.33, "DD-PBE0": -6.39, "r²SCAN": -6.75, "PBEsol": -6.22}, "principal_values_in_HSE06_MHz": [-51.8, -32.9, -32.7], "axis_of_b_in_HSE06": "0.88 0.46 0.11", "quadrupole_coupling_eQVzz/h_MHz": {"HSE06": 2.13, "DD-PBE0": 2.13, "r²SCAN": 2.06, "PBEsol": 1.99}, "η_in_HSE06": 0.54}, {"nucleus": "²⁷Al", "count": 1, "place_Å": "-2.03 -0.62 -1.33", "from_the_nearest_atom_with_the_most_spin_Å": 3.86, "neighbours": "5 O at 1.74 to 1.98 Å", "spin_on_each_atom": {"HSE06": 0.065, "DD-PBE0": 0.065, "r²SCAN": 0.062, "PBEsol": 0.067}, "spin_in_its_sphere_in_HSE06": {"s": 0.003, "p": 0.006, "d": 0.004}, "isotropic_a_MHz": {"HSE06": 24.4, "DD-PBE0": 22.8, "r²SCAN": 24.1, "PBEsol": 34.3}, "axial_b_MHz": {"HSE06": 3.94, "DD-PBE0": 3.87, "r²SCAN": 3.77, "PBEsol": 4.29}, "principal_values_in_HSE06_MHz": [32.3, 20.6, 20.4], "axis_of_b_in_HSE06": "0.76 -0.02 0.65", "quadrupole_coupling_eQVzz/h_MHz": {"HSE06": 6.47, "DD-PBE0": 6.55, "r²SCAN": 6.14, "PBEsol": 6.13}, "η_in_HSE06": 0.68}, {"nucleus": "¹⁷O", "count": 1, "place_Å": "-0.22 -3.48 0.16", "from_the_nearest_atom_with_the_most_spin_Å": 1.81, "neighbours": "4 Al at 1.81 to 1.98 Å", "spin_on_each_atom": {"HSE06": 0.025, "DD-PBE0": 0.025, "r²SCAN": 0.025, "PBEsol": 0.026}, "spin_in_its_sphere_in_HSE06": {"s": 0.002, "p": 0.015}, "isotropic_a_MHz": {"HSE06": -19.0, "DD-PBE0": -19.2, "r²SCAN": -20.2, "PBEsol": -18.6}, "core's_part_of_a_in_HSE06_MHz": 2.33, "axial_b_MHz": {"HSE06": -3.44, "DD-PBE0": -3.47, "r²SCAN": -3.73, "PBEsol": -3.37}, "principal_values_in_HSE06_MHz": [-25.9, -15.6, -15.5], "axis_of_b_in_HSE06": "0.07 1.00 0.00", "quadrupole_coupling_eQVzz/h_MHz": {"HSE06": 2.43, "DD-PBE0": 2.43, "r²SCAN": 2.32, "PBEsol": 2.27}, "η_in_HSE06": 0.61}, {"nucleus": "¹⁷O", "count": 1, "place_Å": "-2.51 0.64 0.11", "from_the_nearest_atom_with_the_most_spin_Å": 4.25, "neighbours": "4 Al at 1.92 to 2.00 Å", "spin_on_each_atom": {"HSE06": 0.023, "DD-PBE0": 0.023, "r²SCAN": 0.023, "PBEsol": 0.024}, "spin_in_its_sphere_in_HSE06": {"s": 0.002, "p": 0.011}, "isotropic_a_MHz": {"HSE06": -17.8, "DD-PBE0": -17.7, "r²SCAN": -19.2, "PBEsol": -18.4}, "core's_part_of_a_in_HSE06_MHz": 1.77, "axial_b_MHz": {"HSE06": -2.86, "DD-PBE0": -2.87, "r²SCAN": -2.97, "PBEsol": -2.79}, "principal_values_in_HSE06_MHz": [-23.5, -15.0, -14.9], "axis_of_b_in_HSE06": "-0.70 0.72 -0.03", "quadrupole_coupling_eQVzz/h_MHz": {"HSE06": 2.94, "DD-PBE0": 2.94, "r²SCAN": 2.86, "PBEsol": 2.76}, "η_in_HSE06": 0.27}], "agreement_between_methods": {"about": "Each is against HSE06. The overlap is 1 − Σ|s − s′|/Σ(|s| + |s′|) over all atoms, and is 1 where their spins are the same. The counts and the mean are over the shells above that have a principal value of 5 MHz or more in HSE06, and the mean is of the changes' sizes, in the principal value whose axis lies nearest to that of HSE06's largest.", "DD-PBE0": {"overlap_of_the_atoms'_spins": 1.0, "shells_with_the_same_sign_of_a": "8 of 8", "same_strongest_shell": true, "mean_change_in_the_largest_principal_value_percent": 2}, "r²SCAN": {"overlap_of_the_atoms'_spins": 0.99, "shells_with_the_same_sign_of_a": "8 of 8", "same_strongest_shell": true, "mean_change_in_the_largest_principal_value_percent": 5}, "PBEsol": {"overlap_of_the_atoms'_spins": 0.98, "shells_with_the_same_sign_of_a": "8 of 8", "same_strongest_shell": true, "mean_change_in_the_largest_principal_value_percent": 8}}, "host_crystal": {"space_group": "R-3c", "primitive_cell_Å": ["-4.7596 0.0000 0.0000", "2.3798 -4.1219 0.0000", "-2.3798 1.3740 4.3321"], "supercell_matrix": [[-2, -3, -1], [0, 2, -1], [3, 0, -1]], "nearest_image_Å": 12.7}, "run_times": ["a rough start in PBEsol or PBEsol+U, an HSE06 relaxation, and the couplings in HSE06 and then in the three other methods, in VASP (189 atoms): 5,448 s on 16 vCPUs (AMD EPYC)."]}